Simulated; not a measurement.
{"material": "amorphous Tb₀.₈Ge₀.₂O₁.₁₆N₀.₂₉ on 4H-SiC", "family": "amorphous insulators on GaN and silicon carbide", "design": {"channel": "4H-SiC", "host": "Tb", "guest": "Ge", "share": 0.2, "nitrogen": 0.2}, "what": "one periodic stack of amorphous Tb₀.₈Ge₀.₂O₁.₁₆N₀.₂₉ and 4H-SiC(0001), with two interfaces", "formula": "Tb32C120Ge8H24N14O55Si120", "method": "Quenched from the melt with the learned potential PET-MAD, and partly relaxed in r²SCAN (our DFT code) with the channel's inner planes held. The barriers use this stack's line-up, HSE06 edges for the channel, and dielectric-dependent PBE0 edges for the vibrating glass. The channel is two mirrored halves, whose backs are capped with hydrogen and face each other across a gap.", "check_against_measurements": {"summary": "Barriers for holes were compared with 18 photoemission values from three groups, mostly of simple oxides on GaN. A change of insulator within one group's values was 0.63 eV off, against 1.03 eV for predicting no change, but among the metal oxides alone it was hardly better than predicting no change. Barriers for electrons failed the same check (1.6 eV off, no better than no change), and oxynitrides, the interface's own dipole and the other properties are unchecked.", "properties": {"barrier for holes": {"bar": "missed, with an error in a change of 0.63 eV, where 0.5 was allowed and predicting no change gives 1.03", "least_change_taken_as_resolved": "0.65 eV"}}, "failed": {"barrier for electrons": "an error in a change of 1.63 eV, against a bar of 0.50 and 1.60 for predicting no change"}}, "known_limit": "Against 12 measured cases on GaN and SiC, ten of this method's conduction edges were within about 0.8 eV, as often high as low. MgO's was about 3 eV too low, and that of an oxide of Al and Ti 1.5 eV too high. So a change in the barrier for electrons between insulators was no better than predicting none. Where our DFT code holds a lanthanide's 4f shell in the core, it uses pslibrary's PAW files with an added f projector. That projector was set by agreement with VASP, so a repeat in VASP isn't wholly independent.", "caveats": ["The learned potential treated Tb as Y. DFT has Tb with its 4f shell in the core, so the edges leave out any 4f levels.", "By our own rule, a cell is partly crystallised if its cations' strongest Bragg peak is over half a perfect crystal's. Glassy ones have 0.15 to 0.4 of it, and some lie between.", "The hybrid's gaps of these glasses can miss those of real films by about 2 eV either way. Silica's is 9.9 eV against a measured 8.9 (Afanas'ev and Stesmans, 2000), and MgO's barriers on GaN are 2.3 eV for holes and 0.1 for electrons, against a measured 1.2 and 2.8 (Supardan and colleagues, 2019)."], "quench_ps": 13.8, "partly_crystallised": false, "strongest_bragg_peak_of_the_cations": 0.373, "barriers_ev": {"electrons": null, "holes": null}, "r2scan_gap_at_one_k_point_ev": 0.081, "largest_force_left_ev_angstrom": 0.422, "structure_from_learned_potential": {"lattice_angstrom": [[9.228, 5.328, 0.0], [-9.228, 5.328, 0.0], [0.0, 0.0, 45.856]], "sites_fractional": [["Si", 0.9962, 0.497, 0.5997], ["Si", 0.1658, 0.838, 0.6011], ["Si", 0.997, 0.001, 0.5975], ["Si", 0.1607, 0.3326, 0.5974], ["Si", 0.3299, 0.665, 0.5974], ["Si", 0.3347, 0.1715, 0.5973], ["Si", 0.4964, 0.4987, 0.5977], ["Si", 0.6617, 0.8325, 0.5966], ["Si", 0.4962, 0.0004, 0.5947], ["Si", 0.664, 0.3353, 0.6005], ["Si", 0.8336, 0.6722, 0.5987], ["Si", 0.8263, 0.1657, 0.5991], ["C", 0.1637, 0.6668, 0.5856], ["C", 0.3302, 0.0015, 0.5836], ["C", 0.1634, 0.1671, 0.5842], ["C", 0.3294, 0.4991, 0.5839], ["C", 0.4957, 0.8312, 0.583], ["C", 0.5004, 0.3361, 0.5835], ["C", 0.6641, 0.6667, 0.5839], ["C", 0.83, 0.0005, 0.5842], ["C", 0.6642, 0.1685, 0.5839], ["C", 0.8325, 0.5027, 0.5855], ["C", 0.9995, 0.8363, 0.5842], ["C", 0.9941, 0.3312, 0.5842], ["Si", 0.1656, 0.6667, 0.5438], ["Si", 0.3322, 0.0001, 0.5429], ["Si", 0.1659, 0.1664, 0.5429], ["Si", 0.3325, 0.4998, 0.5428], ["Si", 0.4991, 0.8324, 0.5422], ["Si", 0.5007, 0.3339, 0.543], ["Si", 0.6666, 0.6663, 0.5429], ["Si", 0.833, 0.0003, 0.5429], ["Si", 0.6667, 0.1679, 0.543], ["Si", 0.8333, 0.5006, 0.5439], ["Si", 0.0002, 0.8337, 0.5433], ["Si", 0.9985, 0.333, 0.5432], ["C", 0.1667, 0.5, 0.5291], ["C", 0.3333, 0.8333, 0.5291], ["C", 0.1667, 1.0, 0.5291], ["C", 0.3333, 0.3333, 0.5291], ["C", 0.5, 0.6667, 0.5291], ["C", 0.5, 0.1667, 0.5291], ["C", 0.6667, 0.5, 0.5291], ["C", 0.8333, 0.8333, 0.5291], ["C", 0.6667, 1.0, 0.5291], ["C", 0.8333, 0.3333, 0.5291], ["C", 0.0, 0.6667, 0.5291], ["C", 0.0, 0.1667, 0.5291], ["Si", 0.1667, 0.5, 0.4878], ["Si", 0.3333, 0.8333, 0.4878], ["Si", 0.1667, 1.0, 0.4878], ["Si", 0.3333, 0.3333, 0.4878], ["Si", 0.5, 0.6667, 0.4878], ["Si", 0.5, 0.1667, 0.4878], ["Si", 0.6667, 0.5, 0.4878], ["Si", 0.8333, 0.8333, 0.4878], ["Si", 0.6667, 1.0, 0.4878], ["Si", 0.8333, 0.3333, 0.4878], ["Si", 0.0, 0.6667, 0.4878], ["Si", 0.0, 0.1667, 0.4878], ["C", 0.1667, 0.6667, 0.474], ["C", 0.3333, 0.0, 0.474], ["C", 0.1667, 0.1667, 0.474], ["C", 0.3333, 0.5, 0.474], ["C", 0.5, 0.8333, 0.474], ["C", 0.5, 0.3333, 0.474], ["C", 0.6667, 0.6667, 0.474], ["C", 0.8333, 0.0, 0.474], ["C", 0.6667, 0.1667, 0.474], ["C", 0.8333, 0.5, 0.474], ["C", 0.0, 0.8333, 0.474], ["C", 0.0, 0.3333, 0.474], ["Si", 0.1667, 0.6667, 0.4329], ["Si", 0.3333, 0.0, 0.4329], ["Si", 0.1667, 0.1667, 0.4329], ["Si", 0.3333, 0.5, 0.4329], ["Si", 0.5, 0.8333, 0.4329], ["Si", 0.5, 0.3333, 0.4329], ["Si", 0.6667, 0.6667, 0.4329], ["Si", 0.8333, 0.0, 0.4329], ["Si", 0.6667, 0.1667, 0.4329], ["Si", 0.8333, 0.5, 0.4329], ["Si", 0.0, 0.8333, 0.4329], ["Si", 0.0, 0.3333, 0.4329], ["C", 1.0, 0.5, 0.4193], ["C", 0.1667, 0.8333, 0.4193], ["C", 0.0, 0.0, 0.4193], ["C", 0.1667, 0.3333, 0.4193], ["C", 0.3333, 0.6667, 0.4193], ["C", 0.3333, 0.1667, 0.4193], ["C", 0.5, 0.5, 0.4193], ["C", 0.6667, 0.8333, 0.4193], ["C", 0.5, 1.0, 0.4193], ["C", 0.6667, 0.3333, 0.4193], ["C", 0.8333, 0.6667, 0.4193], ["C", 0.8333, 0.1667, 0.4193], ["Si", 1.0, 0.5, 0.378], ["Si", 0.1667, 0.8333, 0.378], ["Si", 0.0, 0.0, 0.378], ["Si", 0.1667, 0.3333, 0.378], ["Si", 0.3333, 0.6667, 0.378], ["Si", 0.3333, 0.1667, 0.378], ["Si", 0.5, 0.5, 0.378], ["Si", 0.6667, 0.8333, 0.378], ["Si", 0.5, 1.0, 0.378], ["Si", 0.6667, 0.3333, 0.378], ["Si", 0.8333, 0.6667, 0.378], ["Si", 0.8333, 0.1667, 0.378], ["C", 0.1667, 0.6667, 0.3642], ["C", 0.3333, 0.0, 0.3642], ["C", 0.1667, 0.1667, 0.3642], ["C", 0.3333, 0.5, 0.3642], ["C", 0.5, 0.8333, 0.3642], ["C", 0.5, 0.3333, 0.3642], ["C", 0.6667, 0.6667, 0.3642], ["C", 0.8333, 0.0, 0.3642], ["C", 0.6667, 0.1667, 0.3642], ["C", 0.8333, 0.5, 0.3642], ["C", 0.0, 0.8333, 0.3642], ["C", 0.0, 0.3333, 0.3642], ["H", 0.1667, 0.6667, 0.3409], ["H", 0.3333, 0.0, 0.3409], ["H", 0.1667, 0.1667, 0.3409], ["H", 0.3333, 0.5, 0.3409], ["H", 0.5, 0.8333, 0.3409], ["H", 0.5, 0.3333, 0.3409], ["H", 0.6667, 0.6667, 0.3409], ["H", 0.8333, 0.0, 0.3409], ["H", 0.6667, 0.1667, 0.3409], ["H", 0.8333, 0.5, 0.3409], ["H", 0.0, 0.8333, 0.3409], ["H", 0.0, 0.3333, 0.3409], ["Si", 0.0064, 0.506, 0.9987], ["Si", 0.1677, 0.8354, 0.0014], ["Si", 0.0028, 0.0023, 0.9993], ["Si", 0.1671, 0.3364, 0.9972], ["Si", 0.3419, 0.6785, 0.9989], ["Si", 0.3393, 0.1729, 0.9984], ["Si", 0.501, 0.5061, 0.9967], ["Si", 0.6673, 0.8344, 0.0036], ["Si", 0.5026, 0.005, 0.0031], ["Si", 0.6714, 0.3408, 0.998], ["Si", 0.8367, 0.672, 0.9991], ["Si", 0.8368, 0.1694, 0.9997], ["C", 0.1718, 0.6704, 0.0137], ["C", 0.3346, 0.0055, 0.0142], ["C", 0.1704, 0.171, 0.0123], ["C", 0.334, 0.5053, 0.0117], ["C", 0.5022, 0.838, 0.0161], ["C", 0.5034, 0.3397, 0.0121], ["C", 0.6674, 0.6667, 0.0141], ["C", 0.8371, 0.0033, 0.0141], ["C", 0.6707, 0.1732, 0.0133], ["C", 0.8382, 0.5044, 0.0127], ["C", 0.0021, 0.8374, 0.0142], ["C", 0.0025, 0.3369, 0.013], ["Si", 0.1675, 0.6666, 0.0547], ["Si", 0.3335, 0.0013, 0.0552], ["Si", 0.1676, 0.1678, 0.054], ["Si", 0.3333, 0.5009, 0.0537], ["Si", 0.4995, 0.8335, 0.0561], ["Si", 0.5006, 0.335, 0.0538], ["Si", 0.6663, 0.6654, 0.0548], ["Si", 0.8346, 0.0009, 0.0551], ["Si", 0.6675, 0.1681, 0.0548], ["Si", 0.8341, 0.5006, 0.0541], ["Si", 0.0, 0.8339, 0.0549], ["Si", 0.0008, 0.3342, 0.0543], ["C", 0.1667, 0.5, 0.0685], ["C", 0.3333, 0.8333, 0.0685], ["C", 0.1667, 1.0, 0.0685], ["C", 0.3333, 0.3333, 0.0685], ["C", 0.5, 0.6667, 0.0685], ["C", 0.5, 0.1667, 0.0685], ["C", 0.6667, 0.5, 0.0685], ["C", 0.8333, 0.8333, 0.0685], ["C", 0.6667, 1.0, 0.0685], ["C", 0.8333, 0.3333, 0.0685], ["C", 0.0, 0.6667, 0.0685], ["C", 0.0, 0.1667, 0.0685], ["Si", 0.1667, 0.5, 0.1098], ["Si", 0.3333, 0.8333, 0.1098], ["Si", 0.1667, 1.0, 0.1098], ["Si", 0.3333, 0.3333, 0.1098], ["Si", 0.5, 0.6667, 0.1098], ["Si", 0.5, 0.1667, 0.1098], ["Si", 0.6667, 0.5, 0.1098], ["Si", 0.8333, 0.8333, 0.1098], ["Si", 0.6667, 1.0, 0.1098], ["Si", 0.8333, 0.3333, 0.1098], ["Si", 0.0, 0.6667, 0.1098], ["Si", 0.0, 0.1667, 0.1098], ["C", 0.1667, 0.6667, 0.1236], ["C", 0.3333, 0.0, 0.1236], ["C", 0.1667, 0.1667, 0.1236], ["C", 0.3333, 0.5, 0.1236], ["C", 0.5, 0.8333, 0.1236], ["C", 0.5, 0.3333, 0.1236], ["C", 0.6667, 0.6667, 0.1236], ["C", 0.8333, 0.0, 0.1236], ["C", 0.6667, 0.1667, 0.1236], ["C", 0.8333, 0.5, 0.1236], ["C", 0.0, 0.8333, 0.1236], ["C", 0.0, 0.3333, 0.1236], ["Si", 0.1667, 0.6667, 0.1647], ["Si", 0.3333, 0.0, 0.1647], ["Si", 0.1667, 0.1667, 0.1647], ["Si", 0.3333, 0.5, 0.1647], ["Si", 0.5, 0.8333, 0.1647], ["Si", 0.5, 0.3333, 0.1647], ["Si", 0.6667, 0.6667, 0.1647], ["Si", 0.8333, 0.0, 0.1647], ["Si", 0.6667, 0.1667, 0.1647], ["Si", 0.8333, 0.5, 0.1647], ["Si", 0.0, 0.8333, 0.1647], ["Si", 0.0, 0.3333, 0.1647], ["C", 1.0, 0.5, 0.1783], ["C", 0.1667, 0.8333, 0.1783], ["C", 0.0, 0.0, 0.1783], ["C", 0.1667, 0.3333, 0.1783], ["C", 0.3333, 0.6667, 0.1783], ["C", 0.3333, 0.1667, 0.1783], ["C", 0.5, 0.5, 0.1783], ["C", 0.6667, 0.8333, 0.1783], ["C", 0.5, 1.0, 0.1783], ["C", 0.6667, 0.3333, 0.1783], ["C", 0.8333, 0.6667, 0.1783], ["C", 0.8333, 0.1667, 0.1783], ["Si", 1.0, 0.5, 0.2196], ["Si", 0.1667, 0.8333, 0.2196], ["Si", 0.0, 0.0, 0.2196], ["Si", 0.1667, 0.3333, 0.2196], ["Si", 0.3333, 0.6667, 0.2196], ["Si", 0.3333, 0.1667, 0.2196], ["Si", 0.5, 0.5, 0.2196], ["Si", 0.6667, 0.8333, 0.2196], ["Si", 0.5, 1.0, 0.2196], ["Si", 0.6667, 0.3333, 0.2196], ["Si", 0.8333, 0.6667, 0.2196], ["Si", 0.8333, 0.1667, 0.2196], ["C", 0.1667, 0.6667, 0.2334], ["C", 0.3333, 0.0, 0.2334], ["C", 0.1667, 0.1667, 0.2334], ["C", 0.3333, 0.5, 0.2334], ["C", 0.5, 0.8333, 0.2334], ["C", 0.5, 0.3333, 0.2334], ["C", 0.6667, 0.6667, 0.2334], ["C", 0.8333, 0.0, 0.2334], ["C", 0.6667, 0.1667, 0.2334], ["C", 0.8333, 0.5, 0.2334], ["C", 0.0, 0.8333, 0.2334], ["C", 0.0, 0.3333, 0.2334], ["H", 0.1667, 0.6667, 0.2567], ["H", 0.3333, 0.0, 0.2567], ["H", 0.1667, 0.1667, 0.2567], ["H", 0.3333, 0.5, 0.2567], ["H", 0.5, 0.8333, 0.2567], ["H", 0.5, 0.3333, 0.2567], ["H", 0.6667, 0.6667, 0.2567], ["H", 0.8333, 0.0, 0.2567], ["H", 0.6667, 0.1667, 0.2567], ["H", 0.8333, 0.5, 0.2567], ["H", 0.0, 0.8333, 0.2567], ["H", 0.0, 0.3333, 0.2567], ["O", 0.7829, 0.221, 0.6977], ["N", 0.3507, 0.5993, 0.903], ["Ge", 0.3383, 0.8814, 0.8242], ["Tb", 0.0664, 0.6174, 0.8], ["O", 0.3414, 0.1097, 0.7509], ["Tb", 0.0275, 0.7893, 0.8643], ["O", 0.1583, 0.3299, 0.9616], ["Tb", 0.3102, 0.3713, 0.7994], ["O", 0.615, 0.663, 0.8168], ["O", 0.336, 0.7107, 0.8201], ["O", 0.0991, 0.1894, 0.7873], ["Tb", 0.0512, 0.6634, 0.667], ["O", 0.8223, 0.8649, 0.6885], ["O", 0.8183, 0.1644, 0.6348], ["O", 0.5815, 0.1861, 0.8793], ["O", 0.8399, 0.1636, 0.9644], ["O", 0.9827, 0.9998, 0.6347], ["N", 0.6596, 0.3345, 0.637], ["O", 0.6138, 0.0037, 0.9274], ["Tb", 0.5043, 0.9543, 0.8832], ["O", 0.4981, 0.9845, 0.8019], ["N", 0.4927, 0.5112, 0.9593], ["O", 0.9926, 0.955, 0.841], ["O", 0.7932, 0.6344, 0.8719], ["O", 0.8365, 0.5748, 0.7957], ["Ge", 0.8195, 0.8444, 0.65], ["O", 0.8483, 0.5872, 0.6932], ["Tb", 0.1412, 0.1696, 0.7354], ["Tb", 0.8799, 0.0635, 0.8604], ["Tb", 0.7671, 0.5894, 0.9224], ["O", 0.0008, 0.9984, 0.9634], ["O", 0.3227, 0.1688, 0.8145], ["N", 0.833, 0.6911, 0.6363], ["Ge", 0.7941, 0.1906, 0.7352], ["O", 0.4011, 0.732, 0.7484], ["O", 0.9374, 0.134, 0.9045], ["O", 0.3568, 0.939, 0.9243], ["Tb", 0.1978, 0.0446, 0.6639], ["Tb", 0.6086, 0.8149, 0.7143], ["O", 0.3464, 0.1683, 0.9624], ["O", 0.9858, 0.262, 0.7394], ["Tb", 0.9052, 0.7673, 0.7243], ["Tb", 0.5377, 0.2327, 0.9254], ["O", 0.4878, 0.4988, 0.6332], ["Tb", 0.5854, 0.6493, 0.8695], ["Ge", 0.4692, 0.9282, 0.9536], ["O", 0.6185, 0.3901, 0.8354], ["N", 0.6623, 0.7428, 0.9146], ["Tb", 0.6661, 0.5093, 0.6622], ["Tb", 0.4019, 0.2263, 0.8607], ["Tb", 0.1737, 0.4857, 0.8564], ["Tb", 0.1753, 0.682, 0.9306], ["Tb", 0.1043, 0.9967, 0.7986], ["Tb", 0.3167, 0.373, 0.9248], ["Tb", 0.4989, 0.1887, 0.7846], ["Tb", 0.3195, 0.4644, 0.666], ["Tb", 0.9452, 0.2602, 0.7936], ["O", 0.8392, 0.4189, 0.909], ["Tb", 0.3424, 0.9505, 0.7193], ["N", 0.1644, 0.8485, 0.6375], ["Ge", 0.4961, 0.8362, 0.6501], ["O", 0.1549, 0.336, 0.6329], ["O", 0.6507, 0.8314, 0.9687], ["N", 0.4872, 0.8899, 0.6861], ["O", 0.1526, 0.5129, 0.6896], ["O", 0.0424, 0.7777, 0.9107], ["O", 0.1728, 0.8328, 0.9663], ["N", 0.1866, 0.4886, 0.9064], ["N", 0.373, 0.7214, 0.9605], ["O", 0.0244, 0.5144, 0.9631], ["O", 0.5163, 0.5692, 0.6927], ["Ge", 0.6561, 0.5247, 0.8077], ["O", 0.143, 0.4647, 0.7915], ["O", 0.4949, 0.9835, 0.6305], ["O", 0.0338, 0.5945, 0.848], ["O", 0.3476, 0.672, 0.6346], ["O", 0.4103, 0.1254, 0.6899], ["O", 0.6722, 0.339, 0.9626], ["O", 0.6949, 0.0052, 0.7455], ["O", 0.1559, 0.2289, 0.6879], ["O", 0.0127, 0.578, 0.7517], ["O", 0.5388, 0.4144, 0.9026], ["Tb", 0.5319, 0.4827, 0.7361], ["O", 0.3018, 0.4011, 0.7459], ["Tb", 0.8058, 0.9664, 0.936], ["Tb", 0.1663, 0.9873, 0.9348], ["N", 0.7568, 0.2865, 0.7647], ["O", 0.3334, 0.4131, 0.8474], ["O", 0.1291, 0.8587, 0.701], ["O", 0.8411, 0.6817, 0.9644], ["Tb", 0.1844, 0.5207, 0.7381], ["Ge", 0.8093, 0.4771, 0.7537], ["Ge", 0.5115, 0.6733, 0.941], ["O", 0.1911, 0.847, 0.7997], ["O", 0.6776, 0.7068, 0.7458], ["O", 0.2848, 0.1664, 0.9037], ["N", 0.6566, 0.8366, 0.6347], ["N", 0.528, 0.4134, 0.781], ["Tb", 0.5976, 0.1497, 0.6655], ["O", 0.6478, 0.8956, 0.8598], ["Tb", 0.5325, 0.7995, 0.7879], ["O", 0.9983, 0.4854, 0.6355], ["Tb", 0.9686, 0.3304, 0.9309], ["Tb", 0.7993, 0.3989, 0.8627], ["Tb", 0.9834, 0.2941, 0.6666], ["N", 0.9331, 0.2832, 0.8418], ["N", 0.3057, 0.9339, 0.8587], ["O", 0.019, 0.9486, 0.7532], ["O", 0.3361, 0.1824, 0.6321]]}, "structure_after_r2scan": {"lattice_angstrom": [[9.228, 5.328, 0.0], [-9.228, 5.328, 0.0], [0.0, 0.0, 45.856]], "sites_fractional": [["Si", 0.9973, 0.4931, 0.5986], ["Si", 0.1672, 0.8362, 0.6001], ["Si", 0.0002, 0.0009, 0.597], ["Si", 0.1635, 0.3311, 0.5968], ["Si", 0.3311, 0.6628, 0.5969], ["Si", 0.3361, 0.1701, 0.5975], ["Si", 0.4993, 0.4979, 0.5972], ["Si", 0.6651, 0.8307, 0.5964], ["Si", 0.4971, 0.9968, 0.595], ["Si", 0.6648, 0.3328, 0.5997], ["Si", 0.8356, 0.6693, 0.5975], ["Si", 0.8278, 0.1634, 0.5982], ["C", 0.1649, 0.6649, 0.5854], ["C", 0.3326, 0.0005, 0.5838], ["C", 0.166, 0.166, 0.584], ["C", 0.3316, 0.4979, 0.5839], ["C", 0.4978, 0.8292, 0.5833], ["C", 0.5009, 0.3342, 0.5835], ["C", 0.666, 0.6653, 0.5835], ["C", 0.8321, 0.9989, 0.5841], ["C", 0.6644, 0.1653, 0.584], ["C", 0.8339, 0.4998, 0.585], ["C", 0.0013, 0.8355, 0.5838], ["C", 0.9961, 0.3287, 0.5838], ["Si", 0.166, 0.6663, 0.5435], ["Si", 0.3328, 0.0002, 0.5428], ["Si", 0.1664, 0.1662, 0.5428], ["Si", 0.3329, 0.4995, 0.5426], ["Si", 0.4996, 0.8321, 0.5422], ["Si", 0.5007, 0.3335, 0.5429], ["Si", 0.6667, 0.6661, 0.5426], ["Si", 0.8333, 0.9999, 0.5427], ["Si", 0.6665, 0.1672, 0.5429], ["Si", 0.8333, 0.4999, 0.5435], ["Si", 0.0007, 0.8338, 0.5429], ["Si", 0.9989, 0.3323, 0.5428], ["C", 0.1667, 0.5, 0.5291], ["C", 0.3333, 0.8333, 0.5291], ["C", 0.1667, 1.0, 0.5291], ["C", 0.3333, 0.3333, 0.5291], ["C", 0.5, 0.6667, 0.5291], ["C", 0.5, 0.1667, 0.5291], ["C", 0.6667, 0.5, 0.5291], ["C", 0.8333, 0.8333, 0.5291], ["C", 0.6667, 1.0, 0.5291], ["C", 0.8333, 0.3333, 0.5291], ["C", 0.0, 0.6667, 0.5291], ["C", 0.0, 0.1667, 0.5291], ["Si", 0.1667, 0.5, 0.4878], ["Si", 0.3333, 0.8333, 0.4878], ["Si", 0.1667, 1.0, 0.4878], ["Si", 0.3333, 0.3333, 0.4878], ["Si", 0.5, 0.6667, 0.4878], ["Si", 0.5, 0.1667, 0.4878], ["Si", 0.6667, 0.5, 0.4878], ["Si", 0.8333, 0.8333, 0.4878], ["Si", 0.6667, 1.0, 0.4878], ["Si", 0.8333, 0.3333, 0.4878], ["Si", 0.0, 0.6667, 0.4878], ["Si", 0.0, 0.1667, 0.4878], ["C", 0.1667, 0.6667, 0.474], ["C", 0.3333, 0.0, 0.474], ["C", 0.1667, 0.1667, 0.474], ["C", 0.3333, 0.5, 0.474], ["C", 0.5, 0.8333, 0.474], ["C", 0.5, 0.3333, 0.474], ["C", 0.6667, 0.6667, 0.474], ["C", 0.8333, 0.0, 0.474], ["C", 0.6667, 0.1667, 0.474], ["C", 0.8333, 0.5, 0.474], ["C", 0.0, 0.8333, 0.474], ["C", 0.0, 0.3333, 0.474], ["Si", 0.1667, 0.6667, 0.4329], ["Si", 0.3333, 0.0, 0.4329], ["Si", 0.1667, 0.1667, 0.4329], ["Si", 0.3333, 0.5, 0.4329], ["Si", 0.5, 0.8333, 0.4329], ["Si", 0.5, 0.3333, 0.4329], ["Si", 0.6667, 0.6667, 0.4329], ["Si", 0.8333, 0.0, 0.4329], ["Si", 0.6667, 0.1667, 0.4329], ["Si", 0.8333, 0.5, 0.4329], ["Si", 0.0, 0.8333, 0.4329], ["Si", 0.0, 0.3333, 0.4329], ["C", 1.0, 0.5, 0.4193], ["C", 0.1667, 0.8333, 0.4193], ["C", 0.0, 0.0, 0.4193], ["C", 0.1667, 0.3333, 0.4193], ["C", 0.3333, 0.6667, 0.4193], ["C", 0.3333, 0.1667, 0.4193], ["C", 0.5, 0.5, 0.4193], ["C", 0.6667, 0.8333, 0.4193], ["C", 0.5, 1.0, 0.4193], ["C", 0.6667, 0.3333, 0.4193], ["C", 0.8333, 0.6667, 0.4193], ["C", 0.8333, 0.1667, 0.4193], ["Si", 1.0, 0.5, 0.378], ["Si", 0.1667, 0.8333, 0.378], ["Si", 0.0, 0.0, 0.378], ["Si", 0.1667, 0.3333, 0.378], ["Si", 0.3333, 0.6667, 0.378], ["Si", 0.3333, 0.1667, 0.378], ["Si", 0.5, 0.5, 0.378], ["Si", 0.6667, 0.8333, 0.378], ["Si", 0.5, 1.0, 0.378], ["Si", 0.6667, 0.3333, 0.378], ["Si", 0.8333, 0.6667, 0.378], ["Si", 0.8333, 0.1667, 0.378], ["C", 0.1667, 0.6667, 0.3642], ["C", 0.3333, 0.0, 0.3642], ["C", 0.1667, 0.1667, 0.3642], ["C", 0.3333, 0.5, 0.3642], ["C", 0.5, 0.8333, 0.3642], ["C", 0.5, 0.3333, 0.3642], ["C", 0.6667, 0.6667, 0.3642], ["C", 0.8333, 0.0, 0.3642], ["C", 0.6667, 0.1667, 0.3642], ["C", 0.8333, 0.5, 0.3642], ["C", 0.0, 0.8333, 0.3642], ["C", 0.0, 0.3333, 0.3642], ["H", 0.1667, 0.6667, 0.3409], ["H", 0.3333, 0.0, 0.3409], ["H", 0.1667, 0.1667, 0.3409], ["H", 0.3333, 0.5, 0.3409], ["H", 0.5, 0.8333, 0.3409], ["H", 0.5, 0.3333, 0.3409], ["H", 0.6667, 0.6667, 0.3409], ["H", 0.8333, 0.0, 0.3409], ["H", 0.6667, 0.1667, 0.3409], ["H", 0.8333, 0.5, 0.3409], ["H", 0.0, 0.8333, 0.3409], ["H", 0.0, 0.3333, 0.3409], ["Si", 0.0035, 0.502, 0.999], ["Si", 0.1664, 0.8319, 0.0018], ["Si", 0.0018, 0.9998, 0.9998], ["Si", 0.1657, 0.3333, 0.9979], ["Si", 0.3402, 0.6722, 0.9994], ["Si", 0.3377, 0.1697, 0.9984], ["Si", 0.5007, 0.4996, 0.999], ["Si", 0.6676, 0.8323, 0.0051], ["Si", 0.501, 0.0009, 0.0031], ["Si", 0.6705, 0.338, 0.9983], ["Si", 0.8356, 0.6702, 0.9994], ["Si", 0.8348, 0.1649, 0.0001], ["C", 0.1705, 0.6667, 0.0134], ["C", 0.3337, 0.0022, 0.0138], ["C", 0.1696, 0.1685, 0.0123], ["C", 0.3333, 0.5013, 0.0122], ["C", 0.5005, 0.8343, 0.016], ["C", 0.5023, 0.3342, 0.0128], ["C", 0.6669, 0.6642, 0.0147], ["C", 0.8365, 0.0009, 0.0146], ["C", 0.6695, 0.1698, 0.013], ["C", 0.8369, 0.5025, 0.0127], ["C", 0.0017, 0.8349, 0.0142], ["C", 0.0006, 0.3338, 0.0129], ["Si", 0.1673, 0.6659, 0.0548], ["Si", 0.3333, 0.001, 0.0551], ["Si", 0.1675, 0.1672, 0.0542], ["Si", 0.3328, 0.5002, 0.0542], ["Si", 0.499, 0.8329, 0.0562], ["Si", 0.5003, 0.3337, 0.0543], ["Si", 0.6666, 0.6651, 0.0553], ["Si", 0.8348, 0.0007, 0.0554], ["Si", 0.6672, 0.1676, 0.0548], ["Si", 0.8338, 0.5003, 0.0542], ["Si", 0.9999, 0.8335, 0.055], ["Si", 0.0002, 0.3335, 0.0544], ["C", 0.1667, 0.5, 0.0685], ["C", 0.3333, 0.8333, 0.0685], ["C", 0.1667, 1.0, 0.0685], ["C", 0.3333, 0.3333, 0.0685], ["C", 0.5, 0.6667, 0.0685], ["C", 0.5, 0.1667, 0.0685], ["C", 0.6667, 0.5, 0.0685], ["C", 0.8333, 0.8333, 0.0685], ["C", 0.6667, 1.0, 0.0685], ["C", 0.8333, 0.3333, 0.0685], ["C", 0.0, 0.6667, 0.0685], ["C", 0.0, 0.1667, 0.0685], ["Si", 0.1667, 0.5, 0.1098], ["Si", 0.3333, 0.8333, 0.1098], ["Si", 0.1667, 1.0, 0.1098], ["Si", 0.3333, 0.3333, 0.1098], ["Si", 0.5, 0.6667, 0.1098], ["Si", 0.5, 0.1667, 0.1098], ["Si", 0.6667, 0.5, 0.1098], ["Si", 0.8333, 0.8333, 0.1098], ["Si", 0.6667, 1.0, 0.1098], ["Si", 0.8333, 0.3333, 0.1098], ["Si", 0.0, 0.6667, 0.1098], ["Si", 0.0, 0.1667, 0.1098], ["C", 0.1667, 0.6667, 0.1236], ["C", 0.3333, 0.0, 0.1236], ["C", 0.1667, 0.1667, 0.1236], ["C", 0.3333, 0.5, 0.1236], ["C", 0.5, 0.8333, 0.1236], ["C", 0.5, 0.3333, 0.1236], ["C", 0.6667, 0.6667, 0.1236], ["C", 0.8333, 0.0, 0.1236], ["C", 0.6667, 0.1667, 0.1236], ["C", 0.8333, 0.5, 0.1236], ["C", 0.0, 0.8333, 0.1236], ["C", 0.0, 0.3333, 0.1236], ["Si", 0.1667, 0.6667, 0.1647], ["Si", 0.3333, 0.0, 0.1647], ["Si", 0.1667, 0.1667, 0.1647], ["Si", 0.3333, 0.5, 0.1647], ["Si", 0.5, 0.8333, 0.1647], ["Si", 0.5, 0.3333, 0.1647], ["Si", 0.6667, 0.6667, 0.1647], ["Si", 0.8333, 0.0, 0.1647], ["Si", 0.6667, 0.1667, 0.1647], ["Si", 0.8333, 0.5, 0.1647], ["Si", 0.0, 0.8333, 0.1647], ["Si", 0.0, 0.3333, 0.1647], ["C", 1.0, 0.5, 0.1783], ["C", 0.1667, 0.8333, 0.1783], ["C", 0.0, 0.0, 0.1783], ["C", 0.1667, 0.3333, 0.1783], ["C", 0.3333, 0.6667, 0.1783], ["C", 0.3333, 0.1667, 0.1783], ["C", 0.5, 0.5, 0.1783], ["C", 0.6667, 0.8333, 0.1783], ["C", 0.5, 1.0, 0.1783], ["C", 0.6667, 0.3333, 0.1783], ["C", 0.8333, 0.6667, 0.1783], ["C", 0.8333, 0.1667, 0.1783], ["Si", 1.0, 0.5, 0.2196], ["Si", 0.1667, 0.8333, 0.2196], ["Si", 0.0, 0.0, 0.2196], ["Si", 0.1667, 0.3333, 0.2196], ["Si", 0.3333, 0.6667, 0.2196], ["Si", 0.3333, 0.1667, 0.2196], ["Si", 0.5, 0.5, 0.2196], ["Si", 0.6667, 0.8333, 0.2196], ["Si", 0.5, 1.0, 0.2196], ["Si", 0.6667, 0.3333, 0.2196], ["Si", 0.8333, 0.6667, 0.2196], ["Si", 0.8333, 0.1667, 0.2196], ["C", 0.1667, 0.6667, 0.2334], ["C", 0.3333, 0.0, 0.2334], ["C", 0.1667, 0.1667, 0.2334], ["C", 0.3333, 0.5, 0.2334], ["C", 0.5, 0.8333, 0.2334], ["C", 0.5, 0.3333, 0.2334], ["C", 0.6667, 0.6667, 0.2334], ["C", 0.8333, 0.0, 0.2334], ["C", 0.6667, 0.1667, 0.2334], ["C", 0.8333, 0.5, 0.2334], ["C", 0.0, 0.8333, 0.2334], ["C", 0.0, 0.3333, 0.2334], ["H", 0.1667, 0.6667, 0.2567], ["H", 0.3333, 0.0, 0.2567], ["H", 0.1667, 0.1667, 0.2567], ["H", 0.3333, 0.5, 0.2567], ["H", 0.5, 0.8333, 0.2567], ["H", 0.5, 0.3333, 0.2567], ["H", 0.6667, 0.6667, 0.2567], ["H", 0.8333, 0.0, 0.2567], ["H", 0.6667, 0.1667, 0.2567], ["H", 0.8333, 0.5, 0.2567], ["H", 0.0, 0.8333, 0.2567], ["H", 0.0, 0.3333, 0.2567], ["O", 0.7823, 0.1976, 0.6967], ["N", 0.3176, 0.552, 0.8974], ["Ge", 0.329, 0.8623, 0.8252], ["Tb", 0.06, 0.6098, 0.7975], ["O", 0.3201, 0.0893, 0.7508], ["Tb", 0.0196, 0.7733, 0.8643], ["O", 0.1576, 0.33, 0.9621], ["Tb", 0.3008, 0.3511, 0.8002], ["O", 0.6037, 0.6406, 0.8183], ["O", 0.3152, 0.6877, 0.8204], ["O", 0.0858, 0.1729, 0.7871], ["Tb", 0.0767, 0.6532, 0.6648], ["O", 0.8464, 0.8528, 0.6877], ["O", 0.8178, 0.1584, 0.6341], ["O", 0.5756, 0.1682, 0.8784], ["O", 0.8351, 0.1522, 0.9646], ["O", 0.9897, 0.0005, 0.6345], ["N", 0.662, 0.3312, 0.6364], ["O", 0.6135, 0.9986, 0.9273], ["Tb", 0.5013, 0.9385, 0.8826], ["O", 0.4906, 0.9687, 0.8039], ["N", 0.4971, 0.5017, 0.9614], ["O", 0.9831, 0.936, 0.8409], ["O", 0.7847, 0.6155, 0.874], ["O", 0.821, 0.5484, 0.7949], ["Ge", 0.8311, 0.8413, 0.6486], ["O", 0.8723, 0.5716, 0.6903], ["Tb", 0.1314, 0.1527, 0.7357], ["Tb", 0.8762, 0.0484, 0.8608], ["Tb", 0.7559, 0.5668, 0.9244], ["O", 0.9987, 0.9959, 0.9638], ["O", 0.3079, 0.1506, 0.8147], ["N", 0.8396, 0.6877, 0.635], ["Ge", 0.7806, 0.175, 0.7346], ["O", 0.3415, 0.7252, 0.7502], ["O", 0.941, 0.125, 0.9052], ["O", 0.3528, 0.9267, 0.9242], ["Tb", 0.209, 0.0379, 0.6649], ["Tb", 0.6412, 0.8134, 0.7108], ["O", 0.3438, 0.167, 0.9619], ["O", 0.9715, 0.2445, 0.7405], ["Tb", 0.9409, 0.7426, 0.7224], ["Tb", 0.5449, 0.2147, 0.9257], ["O", 0.4975, 0.4999, 0.6329], ["Tb", 0.5754, 0.622, 0.8694], ["Ge", 0.4667, 0.9183, 0.9534], ["O", 0.6058, 0.3746, 0.837], ["N", 0.6438, 0.7238, 0.9157], ["Tb", 0.6808, 0.5091, 0.662], ["Tb", 0.3912, 0.203, 0.8609], ["Tb", 0.1543, 0.4681, 0.8498], ["Tb", 0.1628, 0.6783, 0.9319], ["Tb", 0.0873, 0.9772, 0.7975], ["Tb", 0.3178, 0.3542, 0.9268], ["Tb", 0.4802, 0.1632, 0.784], ["Tb", 0.3288, 0.4564, 0.6651], ["Tb", 0.9266, 0.239, 0.7937], ["O", 0.8195, 0.3906, 0.9101], ["Tb", 0.3598, 0.9297, 0.7208], ["N", 0.1687, 0.8472, 0.6368], ["Ge", 0.4995, 0.8265, 0.6499], ["O", 0.161, 0.3332, 0.6325], ["O", 0.6528, 0.8287, 0.9698], ["N", 0.4863, 0.8596, 0.687], ["O", 0.1575, 0.5015, 0.6883], ["O", 0.0337, 0.7661, 0.9115], ["O", 0.1724, 0.8274, 0.9665], ["N", 0.1869, 0.4719, 0.9059], ["N", 0.3743, 0.7103, 0.9594], ["O", 0.0192, 0.5079, 0.9629], ["O", 0.5352, 0.5669, 0.6929], ["Ge", 0.6425, 0.5037, 0.8084], ["O", 0.123, 0.4425, 0.7963], ["O", 0.4934, 0.9733, 0.6311], ["O", 0.0166, 0.578, 0.8463], ["O", 0.3468, 0.666, 0.6345], ["O", 0.4191, 0.1089, 0.6903], ["O", 0.6727, 0.3391, 0.9628], ["O", 0.6685, 0.989, 0.7446], ["O", 0.1619, 0.2219, 0.6886], ["O", 0.9928, 0.5677, 0.7501], ["O", 0.5329, 0.394, 0.904], ["Tb", 0.5106, 0.4718, 0.7371], ["O", 0.2853, 0.3915, 0.748], ["Tb", 0.8046, 0.9552, 0.9356], ["Tb", 0.1596, 0.9804, 0.9351], ["N", 0.7398, 0.2699, 0.7636], ["O", 0.3257, 0.4003, 0.8482], ["O", 0.148, 0.8361, 0.7017], ["O", 0.8391, 0.6825, 0.9646], ["Tb", 0.1646, 0.5054, 0.7359], ["Ge", 0.7859, 0.4584, 0.7547], ["Ge", 0.5283, 0.6706, 0.947], ["O", 0.1854, 0.8388, 0.8008], ["O", 0.6029, 0.69, 0.751], ["O", 0.272, 0.1515, 0.9029], ["N", 0.6638, 0.8335, 0.6352], ["N", 0.5185, 0.3915, 0.7812], ["Tb", 0.6051, 0.1468, 0.6637], ["O", 0.6487, 0.8766, 0.8619], ["Tb", 0.5071, 0.7773, 0.7832], ["O", 0.9994, 0.4743, 0.6343], ["Tb", 0.9619, 0.3149, 0.9318], ["Tb", 0.789, 0.3825, 0.8628], ["Tb", 0.9872, 0.2823, 0.665], ["N", 0.921, 0.265, 0.8425], ["N", 0.2962, 0.9123, 0.8599], ["O", 0.9941, 0.9259, 0.752], ["O", 0.3369, 0.1801, 0.6326]]}, "definitions": "The barrier for holes is the channel's valence edge less the insulator's, and that for electrons is the insulator's conduction edge less the channel's. By our own rule, the glass's valence edge passes over one filled level for every 20 anions, which in oxides usually puts it 0.2 to 0.7 eV under the highest, and with nitrogen can put it further. Its conduction edge passes over up to as many empty levels that are spread over fewer than ten atoms.", "notes_on_the_results": {"why_null": "Most of this design's stacks have no gap, so charge can cross their interfaces and pin the line-up. The mean barriers are left null, as are those of each stack with no gap."}, "run_times": ["r²SCAN and HSE06 on the channel's crystal in our DFT code (8 atoms): 8 s on 16 vCPUs (Intel Xeon).", "melt, quench and vibrations of the glass with PET-MAD, 6 runs (98 atoms): 999 to 2,184 s each on 4 vCPUs (AMD EPYC, Intel Xeon).", "r²SCAN relaxation of the glass in our DFT code, 6 runs (98 atoms): 214 to 774 s each on 16 vCPUs (AMD EPYC, Intel Xeon).", "levels of the glass in our DFT code, once with HSE06 and twice with dielectric-dependent PBE0, 6 runs (98 atoms): 334 to 624 s each on 16 vCPUs (Intel Xeon).", "melt and quench of the insulator on the channel with PET-MAD, 10 runs (277 atoms): 549 to 6,176 s each on 16 vCPUs (AMD EPYC, Intel Xeon).", "r²SCAN relaxation of the stack in our DFT code, 10 runs (373 atoms): 424 to 878 s each on 16 vCPUs (AMD EPYC, Intel Xeon)."]}